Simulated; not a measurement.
{"material": "monolayer phosphorene on Ti(0001)", "family": "contacts to monolayer semiconductors", "design": {"channel": "phosphorene", "contact": "Ti", "face": null}, "system": "monolayer phosphorene on Ti(0001)", "channel": "phosphorene", "contact": "Ti", "contact_structure": "hcp", "contact_face": "(0001)", "method": "One unstrained sheet on a slab of the contact, relaxed in r²SCAN+rVV10 by our DFT code, with 0.1 eV of Gaussian smearing, from a structure that the learned potential PET-MAD had chosen and relaxed. The free sheet's HSE06 band edges, with spin–orbit shifts from r²SCAN in VASP, are placed by the electrostatic potential at the sheet's innermost atoms. The values are the cells' weighted mean.", "check_against_measurements": {"summary": "Against published spectra of 18 monolayers on clean conductors (such as those of Bruix et al.), hole barriers were 0.20 eV off (root mean square, and 0.64 at worst), and the change from one channel to another 0.13 eV off, while three monolayer transistors' electron barriers (Xing et al. and Liu et al.) were 0.16 to 0.63 eV under the calculated ones. The change from one contact to another is much less sure: in those spectra it was 0.23 eV off, no better than predicting no change (0.20), and in devices, mostly of thicker flakes that were calculated as one sheet, it was 0.34 eV off against 0.42, a gain that rests on one laboratory's series, with only 5 of 14 large calculated changes measured at half their size or more. One more measured contact gave no result, as its relaxation didn't settle. A later comparison, with one spectrum each of MoSSe, WSSe, PtTe₂, phosphorene, arsenene and PbI₂ (such as that of Sakano et al.), was worse: their hole barriers were 0.38 eV off (0.73 for phosphorene), and a change of channel 0.41 eV, against 0.73 for predicting none. Beyond those, only the dichalcogenides of Mo and W, PtSe₂, InSe and GaSe were compared. The other properties, the metallic compounds and most of the other contacts weren't.", "properties": {"electron barrier": {"bar": "missed, with an error of 0.23 eV in a change of contact in spectra, against 0.20 for predicting no change, though it met the bar in devices and, over all the spectra, for a change of channel", "least_change_taken_as_resolved": "0.45 eV"}, "hole barrier": {"bar": "missed, with an error of 0.23 eV in a change of contact in spectra, against 0.20 for predicting no change, though it met the bar in devices and, over all the spectra, for a change of channel", "least_change_taken_as_resolved": "0.45 eV"}}, "failed": {"a barrier's change between two contacts, against spectra": "an error in a change of 0.23 eV, against a bar of 0.40 and 0.20 for predicting no change, though it beat that against devices"}}, "limits": "This is an ideal, clean and static contact to an undoped sheet, unlike a metal that is evaporated straight onto one. The free sheet's edges are moved rigidly, which leaves out the contact's screening of the gap and the mixing of their states. Barriers read from transistors can be far lower. Only pure Fe, Co and Ni have spin, and no charge density wave is looked for, though a contact's free top layer can relax into one. The sheet can shift one thin slab's work function by up to about 0.3 eV.", "caution": "Some of these results are doubtful; see the notes after them.", "definitions": "The electron barrier is the sheet's conduction edge less the Fermi level, and the hole barrier the Fermi level less its valence edge. The spacing is between the two facing planes of atoms. The work of separation parts the two without letting either relax.", "free_sheet": {"structure": "black phosphorus", "lattice_A": [3.287, 4.587], "ionisation_energy_eV": 5.432, "electron_affinity_eV": 3.915}, "values": {"electron_barrier_eV": 0.82, "hole_barrier_eV": 0.698, "work_function_of_slab_underside_eV": 4.571, "vacuum_level_change_on_adding_sheet_eV": -0.116, "rigid_work_of_separation_J_per_m2": 5.61, "spacing_between_outer_planes_A": 1.742}, "cells": [{"contact_thickness": "4 planes", "contact_strains": [0.0444, -0.0278], "area_A2": 90.45, "weight": 0.5, "values": {"electron_barrier_eV": 0.742, "hole_barrier_eV": 0.775, "work_function_of_slab_underside_eV": 4.57, "vacuum_level_change_on_adding_sheet_eV": -0.195, "rigid_work_of_separation_J_per_m2": 5.275, "spacing_between_outer_planes_A": 1.8}, "largest_force_eV_per_A": 0.019, "structure_from_learned_potential": {"cell_A": [[0.0, 9.173, 0.0], [-9.86, 0.0, 0.0], [0.0, 0.0, 24.928]], "symbols": ["P", "P", "P", "P", "P", "P", "P", "P", "P", "P", "P", "P", "P", "P", "P", "P", "P", "P", "P", "P", "P", "P", "P", "P", "Ti", "Ti", "Ti", "Ti", "Ti", "Ti", "Ti", "Ti", "Ti", "Ti", "Ti", "Ti", "Ti", "Ti", "Ti", "Ti", "Ti", "Ti", "Ti", "Ti", "Ti", "Ti", "Ti", "Ti", "Ti", "Ti", "Ti", "Ti", "Ti", "Ti", "Ti", "Ti", "Ti", "Ti", "Ti", "Ti", "Ti", "Ti", "Ti", "Ti", "Ti", "Ti", "Ti", "Ti", "Ti", "Ti", "Ti", "Ti"], "positions_A": [[-14.703, 5.068, 17.653], [-13.427, 6.898, 17.784], [-13.531, 7.71, 15.703], [-14.169, 10.586, 15.489], [-14.22, 10.527, 17.643], [-12.375, 11.757, 17.891], [-11.918, 12.228, 15.713], [-14.632, 13.816, 15.438], [-11.502, 5.811, 17.928], [-9.78, 7.186, 17.78], [-9.966, 7.679, 15.52], [-11.723, 9.131, 15.743], [-11.249, 9.846, 17.928], [-9.288, 10.871, 17.741], [-9.045, 11.123, 15.591], [-11.21, 14.262, 15.807], [-8.512, 5.376, 17.81], [-6.576, 6.446, 17.679], [-6.472, 6.931, 15.529], [-7.058, 9.066, 15.693], [-7.442, 9.627, 17.884], [-6.337, 11.578, 17.828], [-6.918, 12.161, 15.695], [-9.054, 13.841, 15.711], [-5.158, -0.238, 14.165], [-7.494, 1.459, 13.832], [-0.16, 0.231, 13.849], [-2.587, 1.55, 13.898], [-5.154, 2.934, 13.842], [-7.372, 4.812, 14.001], [-0.196, 3.168, 13.887], [-2.746, 4.559, 13.889], [-4.991, 6.246, 13.752], [-7.886, 7.699, 13.801], [-0.195, 6.009, 13.83], [-2.418, 7.588, 13.727], [-5.752, 1.529, 11.56], [-8.217, 3.058, 11.56], [-0.822, 1.529, 11.56], [-3.287, 3.058, 11.56], [-5.752, 4.586, 11.56], [-8.217, 6.115, 11.56], [-0.822, 4.586, 11.56], [-3.287, 6.115, 11.56], [-5.752, 7.644, 11.56], [-8.217, 0.0, 11.56], [-0.822, 7.644, 11.56], [-3.287, 0.0, 11.56], [-4.93, 0.0, 9.173], [-7.395, 1.529, 9.173], [0.0, 0.0, 9.173], [-2.465, 1.529, 9.173], [-4.93, 3.058, 9.173], [-7.395, 4.586, 9.173], [0.0, 3.058, 9.173], [-2.465, 4.586, 9.173], [-4.93, 6.115, 9.173], [-7.395, 7.644, 9.173], [0.0, 6.115, 9.173], [-2.465, 7.644, 9.173], [-5.752, 1.529, 7.0], [-8.217, 3.058, 7.0], [-0.822, 1.529, 7.0], [-3.287, 3.058, 7.0], [-5.752, 4.586, 7.0], [-8.217, 6.115, 7.0], [-0.822, 4.586, 7.0], [-3.287, 6.115, 7.0], [-5.752, 7.644, 7.0], [-8.217, 0.0, 7.0], [-0.822, 7.644, 7.0], [-3.287, 0.0, 7.0]]}, "structure_after_dft": {"cell_A": [[0.0, 9.173, 0.0], [-9.86, 0.0, 0.0], [0.0, 0.0, 24.928]], "symbols": ["P", "P", "P", "P", "P", "P", "P", "P", "P", "P", "P", "P", "P", "P", "P", "P", "P", "P", "P", "P", "P", "P", "P", "P", "Ti", "Ti", "Ti", "Ti", "Ti", "Ti", "Ti", "Ti", "Ti", "Ti", "Ti", "Ti", "Ti", "Ti", "Ti", "Ti", "Ti", "Ti", "Ti", "Ti", "Ti", "Ti", "Ti", "Ti", "Ti", "Ti", "Ti", "Ti", "Ti", "Ti", "Ti", "Ti", "Ti", "Ti", "Ti", "Ti", "Ti", "Ti", "Ti", "Ti", "Ti", "Ti", "Ti", "Ti", "Ti", "Ti", "Ti", "Ti"], "positions_A": [[-14.734, 5.103, 17.63], [-13.379, 6.879, 17.794], [-13.518, 7.846, 15.8], [-14.277, 10.624, 15.488], [-14.322, 10.566, 17.652], [-12.464, 11.786, 17.925], [-12.01, 12.241, 15.764], [-14.693, 13.895, 15.429], [-11.465, 5.755, 17.921], [-9.814, 7.212, 17.775], [-10.044, 7.667, 15.547], [-11.766, 9.198, 15.774], [-11.299, 9.879, 17.963], [-9.385, 10.953, 17.564], [-9.385, 10.891, 15.395], [-11.152, 14.192, 15.807], [-8.468, 5.457, 17.802], [-6.541, 6.565, 17.693], [-6.409, 7.065, 15.542], [-7.093, 9.197, 15.665], [-7.526, 9.716, 17.81], [-6.421, 11.676, 17.797], [-6.761, 12.179, 15.602], [-8.984, 13.885, 15.732], [-5.159, -0.214, 14.095], [-7.574, 1.516, 13.81], [-0.249, 0.11, 13.756], [-2.595, 1.574, 13.918], [-5.116, 2.984, 13.77], [-7.462, 4.737, 13.921], [-0.211, 3.217, 13.773], [-2.805, 4.599, 13.885], [-5.112, 6.253, 13.692], [-7.871, 7.71, 13.775], [-0.264, 6.035, 13.83], [-2.495, 7.574, 13.725], [-5.752, 1.529, 11.558], [-8.217, 3.058, 11.558], [-0.822, 1.529, 11.558], [-3.287, 3.058, 11.558], [-5.752, 4.586, 11.558], [-8.217, 6.115, 11.558], [-0.822, 4.586, 11.558], [-3.287, 6.115, 11.558], [-5.752, 7.644, 11.558], [-8.217, 0.0, 11.558], [-0.822, 7.644, 11.558], [-3.287, 0.0, 11.558], [-4.93, 0.0, 9.182], [-7.395, 1.529, 9.182], [0.0, 0.0, 9.182], [-2.465, 1.529, 9.182], [-4.93, 3.058, 9.182], [-7.395, 4.586, 9.182], [0.0, 3.058, 9.182], [-2.465, 4.586, 9.182], [-4.93, 6.115, 9.182], [-7.395, 7.644, 9.182], [0.0, 6.115, 9.182], [-2.465, 7.644, 9.182], [-5.752, 1.529, 7.04], [-8.217, 3.058, 7.04], [-0.822, 1.529, 7.04], [-3.287, 3.058, 7.04], [-5.752, 4.586, 7.04], [-8.217, 6.115, 7.04], [-0.822, 4.586, 7.04], [-3.287, 6.115, 7.04], [-5.752, 7.644, 7.04], [-8.217, 0.0, 7.04], [-0.822, 7.644, 7.04], [-3.287, 0.0, 7.04]]}}, {"contact_thickness": "5 planes", "contact_strains": [0.0444, -0.0278], "area_A2": 90.45, "weight": 0.5, "values": {"electron_barrier_eV": 0.897, "hole_barrier_eV": 0.62, "work_function_of_slab_underside_eV": 4.573, "vacuum_level_change_on_adding_sheet_eV": -0.037, "rigid_work_of_separation_J_per_m2": 5.945, "spacing_between_outer_planes_A": 1.683}, "largest_force_eV_per_A": 0.03, "structure_from_learned_potential": {"cell_A": [[0.0, 9.173, 0.0], [-9.86, 0.0, 0.0], [0.0, 0.0, 27.435]], "symbols": ["P", "P", "P", "P", "P", "P", "P", "P", "P", "P", "P", "P", "P", "P", "P", "P", "P", "P", "P", "P", "P", "P", "P", "P", "Ti", "Ti", "Ti", "Ti", "Ti", "Ti", "Ti", "Ti", "Ti", "Ti", "Ti", "Ti", "Ti", "Ti", "Ti", "Ti", "Ti", "Ti", "Ti", "Ti", "Ti", "Ti", "Ti", "Ti", "Ti", "Ti", "Ti", "Ti", "Ti", "Ti", "Ti", "Ti", "Ti", "Ti", "Ti", "Ti", "Ti", "Ti", "Ti", "Ti", "Ti", "Ti", "Ti", "Ti", "Ti", "Ti", "Ti", "Ti", "Ti", "Ti", "Ti", "Ti", "Ti", "Ti", "Ti", "Ti", "Ti", "Ti", "Ti", "Ti"], "positions_A": [[-10.658, 5.274, 20.424], [-9.043, 6.802, 20.435], [-9.46, 7.569, 18.355], [-10.829, 10.393, 17.658], [-10.941, 10.352, 19.873], [-9.161, 11.598, 20.317], [-8.812, 12.389, 18.214], [-10.33, 13.885, 18.242], [-7.243, 5.64, 19.846], [-5.664, 7.189, 20.046], [-5.457, 7.735, 17.848], [-8.207, 9.27, 18.31], [-7.672, 9.959, 20.403], [-6.119, 11.418, 19.822], [-6.449, 11.439, 17.591], [-7.326, 14.952, 17.638], [-4.09, 5.644, 20.126], [-2.27, 6.881, 20.075], [-1.767, 7.146, 17.854], [-4.071, 9.388, 18.02], [-4.304, 10.178, 20.097], [-2.771, 11.781, 20.031], [-3.0, 12.306, 17.848], [-4.208, 14.086, 17.988], [-5.766, 0.359, 16.214], [-8.488, 1.453, 16.414], [-0.765, -0.387, 16.095], [-3.023, 1.401, 16.181], [-4.911, 3.264, 16.149], [-7.572, 4.102, 16.147], [-0.717, 3.127, 16.327], [-2.381, 5.161, 16.417], [-5.329, 6.036, 16.145], [-7.72, 7.761, 16.413], [0.159, 6.076, 16.422], [-3.331, 7.794, 16.256], [-5.752, 1.529, 13.859], [-8.217, 3.058, 13.859], [-0.822, 1.529, 13.859], [-3.287, 3.058, 13.859], [-5.752, 4.586, 13.859], [-8.217, 6.115, 13.859], [-0.822, 4.586, 13.859], [-3.287, 6.115, 13.859], [-5.752, 7.644, 13.859], [-8.217, 0.0, 13.859], [-0.822, 7.644, 13.859], [-3.287, 0.0, 13.859], [-4.93, 0.0, 11.567], [-7.395, 1.529, 11.567], [0.0, 0.0, 11.567], [-2.465, 1.529, 11.567], [-4.93, 3.058, 11.567], [-7.395, 4.586, 11.567], [0.0, 3.058, 11.567], [-2.465, 4.586, 11.567], [-4.93, 6.115, 11.567], [-7.395, 7.644, 11.567], [0.0, 6.115, 11.567], [-2.465, 7.644, 11.567], [-5.752, 1.529, 9.168], [-8.217, 3.058, 9.168], [-0.822, 1.529, 9.168], [-3.287, 3.058, 9.168], [-5.752, 4.586, 9.168], [-8.217, 6.115, 9.168], [-0.822, 4.586, 9.168], [-3.287, 6.115, 9.168], [-5.752, 7.644, 9.168], [-8.217, 0.0, 9.168], [-0.822, 7.644, 9.168], [-3.287, 0.0, 9.168], [-4.93, 0.0, 7.0], [-7.395, 1.529, 7.0], [0.0, 0.0, 7.0], [-2.465, 1.529, 7.0], [-4.93, 3.058, 7.0], [-7.395, 4.586, 7.0], [0.0, 3.058, 7.0], [-2.465, 4.586, 7.0], [-4.93, 6.115, 7.0], [-7.395, 7.644, 7.0], [0.0, 6.115, 7.0], [-2.465, 7.644, 7.0]]}, "structure_after_dft": {"cell_A": [[0.0, 9.173, 0.0], [-9.86, 0.0, 0.0], [0.0, 0.0, 27.435]], "symbols": ["P", "P", "P", "P", "P", "P", "P", "P", "P", "P", "P", "P", "P", "P", "P", "P", "P", "P", "P", "P", "P", "P", "P", "P", "Ti", "Ti", "Ti", "Ti", "Ti", "Ti", "Ti", "Ti", "Ti", "Ti", "Ti", "Ti", "Ti", "Ti", "Ti", "Ti", "Ti", "Ti", "Ti", "Ti", "Ti", "Ti", "Ti", "Ti", "Ti", "Ti", "Ti", "Ti", "Ti", "Ti", "Ti", "Ti", "Ti", "Ti", "Ti", "Ti", "Ti", "Ti", "Ti", "Ti", "Ti", "Ti", "Ti", "Ti", "Ti", "Ti", "Ti", "Ti", "Ti", "Ti", "Ti", "Ti", "Ti", "Ti", "Ti", "Ti", "Ti", "Ti", "Ti", "Ti"], "positions_A": [[-10.807, 5.297, 20.373], [-9.293, 6.92, 20.332], [-9.642, 7.772, 18.233], [-10.96, 10.349, 17.642], [-11.075, 10.312, 19.872], [-9.262, 11.502, 20.359], [-8.886, 12.318, 18.251], [-10.37, 13.867, 18.247], [-7.488, 5.713, 19.863], [-5.822, 7.18, 20.004], [-5.686, 7.676, 17.807], [-8.156, 9.309, 18.249], [-7.75, 9.881, 20.395], [-6.232, 11.446, 19.998], [-6.641, 11.562, 17.771], [-7.638, 14.95, 17.64], [-4.277, 5.591, 20.046], [-2.455, 6.849, 19.906], [-2.065, 6.907, 17.677], [-4.298, 9.404, 17.982], [-4.417, 10.181, 20.089], [-2.881, 11.777, 20.004], [-3.055, 12.261, 17.792], [-4.426, 13.998, 17.947], [-6.086, 0.489, 16.323], [-8.668, 1.481, 16.409], [-0.984, -0.51, 16.142], [-3.147, 1.358, 16.153], [-5.095, 3.183, 16.203], [-7.718, 4.109, 16.102], [-0.807, 3.171, 16.385], [-2.68, 5.008, 16.221], [-5.598, 5.955, 16.133], [-7.906, 7.761, 16.358], [-0.061, 6.034, 16.379], [-3.685, 7.78, 16.228], [-5.752, 1.529, 13.82], [-8.217, 3.058, 13.82], [-0.822, 1.529, 13.82], [-3.287, 3.058, 13.82], [-5.752, 4.586, 13.82], [-8.217, 6.115, 13.82], [-0.822, 4.586, 13.82], [-3.287, 6.115, 13.82], [-5.752, 7.644, 13.82], [-8.217, 0.0, 13.82], [-0.822, 7.644, 13.82], [-3.287, 0.0, 13.82], [-4.93, 0.0, 11.585], [-7.395, 1.529, 11.585], [0.0, 0.0, 11.585], [-2.465, 1.529, 11.585], [-4.93, 3.058, 11.585], [-7.395, 4.586, 11.585], [0.0, 3.058, 11.585], [-2.465, 4.586, 11.585], [-4.93, 6.115, 11.585], [-7.395, 7.644, 11.585], [0.0, 6.115, 11.585], [-2.465, 7.644, 11.585], [-5.752, 1.529, 9.196], [-8.217, 3.058, 9.196], [-0.822, 1.529, 9.196], [-3.287, 3.058, 9.196], [-5.752, 4.586, 9.196], [-8.217, 6.115, 9.196], [-0.822, 4.586, 9.196], [-3.287, 6.115, 9.196], [-5.752, 7.644, 9.196], [-8.217, 0.0, 9.196], [-0.822, 7.644, 9.196], [-3.287, 0.0, 9.196], [-4.93, 0.0, 7.057], [-7.395, 1.529, 7.057], [0.0, 0.0, 7.057], [-2.465, 1.529, 7.057], [-4.93, 3.058, 7.057], [-7.395, 4.586, 7.057], [0.0, 3.058, 7.057], [-2.465, 4.586, 7.057], [-4.93, 6.115, 7.057], [-7.395, 7.644, 7.057], [0.0, 6.115, 7.057], [-2.465, 7.644, 7.057]]}}], "notes_on_the_results": {"notes": ["in the second cell, the contact's top atoms have rearranged, by up to 0.69 Å over the learned potential's relaxation and DFT's, while the slab's underside was held flat, so the barriers and the step in the vacuum level include any change that this makes in the contact", "in the second cell, the contact's top layer has slid 0.7 Å out of its crystal's stacking, so the barriers and the step in the vacuum level include any change that this makes in the contact", "in the second cell, the atoms of the sheet's lowest plane lie from 1.39 to 2.00 Å over the contact's top plane, and the barriers are means over places that differ by up to 0.19 eV", "a bond in the sheet has changed by over 10%, so the barriers only say where the free sheet's edges would lie"]}, "run_times": ["starting structure from the learned potential PET-MAD, 2 runs (72 to 84 atoms): 64 to 111 s each on 16 vCPUs (AMD EPYC, Intel Xeon).", "r²SCAN+rVV10 relaxation in our DFT code, 2 runs (72 to 84 atoms): 449 to 487 s each on 16 vCPUs (AMD EPYC).", "r²SCAN+rVV10 single point in our DFT code, 2 runs (72 to 84 atoms): 110 to 167 s each on 60 vCPUs (AMD EPYC, Intel Xeon).", "r²SCAN+rVV10 single points on the whole and its two parts in our DFT code, 2 runs (72 to 84 atoms): 111 to 220 s each on 16 vCPUs (AMD EPYC)."]}